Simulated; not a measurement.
{"formula": "HfZr2FeRh2Al3", "space_group": "Amm2", "property": "altermagnetism and spin splitting", "method": {"name": "r²SCAN", "program": "dft", "known_error": "Its classing of a given order agreed with a second analysis for all 137 antiferromagnets in our tests, so it is as sure as the calculated order and structure."}, "notes": ["In the calculated order, spins are opposed in half of the Fe–Fe pairs at 3.40 Å. The real crystal's pattern can be another.", "The values leave out spin–orbit coupling.", "The remaining notes are on the crystal's structure and ground state.", "r²SCAN puts the magnetic metals Cr, Fe and Co too low in energy beside many of their compounds, so one that has been made can seem unstable, most of all where that element is among its competing phases.", "r²SCAN can give a metal moments that are too large, or that the real one lacks, and can choose the wrong order."], "caution": "The crystal's structure or ground state is in some doubt; see the notes after the results.", "values": {"is_altermagnet": false, "largest_spin_moment_within_a_sphere_μB": 1.99}, "structure": {"cell": {"a": 3.396, "b": 12.358, "c": 7.171}, "sites": [["Hf", "2a", 0, 0, 0], ["Zr", "4d", 0, 0.2002, 0.4012], ["Fe", "2a", 0, 0, 0.601], ["Rh", "4e", 0.5, 0.1652, 0.1007], ["Al", "2b", 0.5, 0, 0.3449], ["Al", "4e", 0.5, 0.1271, 0.7299]], "relaxed_in": "r²SCAN", "starting_structure": "a calculated one from the Open Quantum Materials Database"}, "ground_state": {"method": "r²SCAN", "program": "dft", "energy_above_hull_meV_per_atom": 66, "magnetic_order": "antiferromagnetic"}, "notes_on_the_results": {"notes": ["It isn't an altermagnet, since a translation takes one spin's atoms to the other's, which makes the two spins' bands the same at every k-point. None of the orders that were searched is one.", "The remaining notes are on the crystal's structure and ground state.", "In its magnetic order, a distortion shifts atoms by up to 0.09 Å, which is averaged out in the structure that is given."]}}